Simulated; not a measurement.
{"formula": "BaPt6B2", "space_group": "P6/mmm", "property": "relaxed structure and formation energy", "method": {"name": "r²SCAN", "program": "our DFT code", "known_error": "On alloys and other crystals with few anions or none in our tests, it missed measured formation enthalpies by 0.05 eV per atom and volumes by 1.5% on average. Its competing phases and elements may have used any of our builds. Put on one zero, their energies agreed within 0.13 meV per atom in nine of ten, but about one magnetic run in fifty ended in another state."}, "notes": ["A learned potential took the relaxation's first steps, and DFT finished it. No distortion of lower symmetry was looked for, except any that an order of spins or orbitals brings, so the crystal may be unstable against one.", "The values with spin–orbit coupling rest on a further run, with no atom moved. All the others leave it out. In our tests on six compounds, our DFT code and VASP differed by 0.01 eV per atom on average in the coupling's effect on the formation energy.", "The hull is built from a list of measured and predicted phases of these elements, in the same method. Most of those were relaxed by a learned potential and then loosely by DFT, which in a few left the potential's cell as it was.", "In our tests the cohesive energies of 22 transition metals missed by 0.4 eV per atom on average, and a compound carries its elements' errors in proportion.", "The states at the Fermi level are averaged over about 0.1 eV.", "The formation energy is relative to bcc Ba, fcc Pt and α-rhombohedral B.", "Our list of phases has no other structure of this formula, so none was compared."], "values": {"formation_energy_eV_per_atom": -0.553, "energy_above_hull_meV_per_atom": 0, "cohesive_energy_eV_per_atom": 5.94, "band_gap_eV": 0.0, "states_at_fermi_level_per_eV_per_atom": 0.27, "unenhanced_sommerfeld_coefficient_mJ_per_K2_per_mol_of_atoms": 0.63, "density_g_per_cm3": 14.18, "volume_Å3_per_atom": 17.3, "magnetic_order": "none", "formation_energy_with_spin_orbit_eV_per_atom": -0.509, "band_gap_with_spin_orbit_eV": 0.0, "states_at_fermi_level_with_spin_orbit_per_eV_per_atom": 0.28, "dimensions_of_bonding": 3, "is_polar": false, "nearest_neighbours_Å": {"Pt–B": 2.15, "Ba–Pt": 3.17}, "neighbours": {"Ba": "12 Pt at 3.17 Å", "Pt": "2 B at 2.15 Å (100° apart), 6 Pt (1 at 2.73, 1 at 2.76 and 4 at 2.86 Å) and 2 Ba at 3.17 Å", "B": "6 Pt at 2.15 Å [BPt₆ trigonal prism]"}, "lowest_mixture_of_other_formulas": [{"formula": "BaPt4B", "space_group": "Pnma", "share_of_atoms": 0.667, "formation_energy_eV_per_atom": -0.655, "structure_is_by_analogy": true}, {"formula": "Pt2B", "space_group": "Pnnm", "share_of_atoms": 0.333, "formation_energy_eV_per_atom": -0.285, "structure_is_by_analogy": true}], "energy_above_that_mixture_meV_per_atom": -21}, "structure": {"cell": {"a": 5.721, "c": 5.492}, "sites": [["Ba", "1a", 0, 0, 0], ["Pt", "6i", 0.5, 0, 0.2486], ["B", "2d", "1/3", "2/3", 0.5]], "relaxed_in": "r²SCAN", "before_relaxation": {"source": "a guess, made by putting other elements into another crystal's structure, and relaxing or resizing it with learned potentials", "space_group": "P6/mmm", "cell": {"a": 5.743, "c": 5.484}, "sites": [["Ba", "1a", 0, 0, 0], ["Pt", "6i", 0.5, 0, 0.2489], ["B", "2d", "1/3", "2/3", 0.5]]}}, "notes_on_the_results": {"notes": ["The relaxed crystal is itself among the listed phases, one built by analogy with a form of LaPt₆B₂.", "No lower state came from starting with parallel spins.", "Its electrons could fill whole bands, but these overlap the next by at least 1.77 eV."]}, "run_times": {"relaxation_and_ground_state": ["The learned potential PET-MAD, first guess at the structure, which DFT may not use (9 atoms): 14 s on 4 vCPUs (Intel Xeon).", "Our DFT code, r²SCAN single point, 5 runs (9 atoms): from 9 s (252 k-points, light settings) to 14 s (9×9×9 k-mesh) on 4 vCPUs (AMD EPYC), summing to 57 s.", "Our DFT code, r²SCAN relaxation (9 atoms, 7×7×7 k-mesh, 5 steps): 14 s on 4 vCPUs (AMD EPYC).", "Our DFT code, r²SCAN relaxation (9 atoms, 9×9×9 k-mesh, 4 steps): 9 s on 16 vCPUs (AMD EPYC).", "Our DFT code, r²SCAN single point with band energies (9 atoms, 7×7×7 k-mesh, bands at 133 k-points): 24 s on 4 vCPUs (AMD EPYC).", "Our DFT code, r²SCAN single point with density of states (9 atoms, 150 k-points, 1,200-point k-mesh for the density of states): 17 s on 4 vCPUs (AMD EPYC).", "Our DFT code, r²SCAN+SOC single point with density of states (9 atoms, 150 k-points, 1,200-point k-mesh for the density of states): 19 s on 16 vCPUs (AMD EPYC).", "Together these used 16 vCPU-minutes."]}}